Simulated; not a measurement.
{"fragment": "MoOI4", "formula": "MoOI4", "face": "Mo₃Si(110)", "about": "Part of a network of reactions for the thermal atomic layer deposition of Mo3Si on itself. The slab was cut from the crystal at rev-vdW-DF2's lattice (a = 4.891 Å), and is 6.7 Å thick, with its lowest 44% of atoms held and Si outermost. In rev-vdW-DF2 it had the lowest surface energy of 15 endings of 5 low-index faces that aren't polar, each in its smallest cell, at chemical potentials midway between those of the film's equilibria with its two neighbouring solids. In rev-vdW-DF2's tests of this slab with Cl, CO and an adatom, a finer k-mesh than the energies' moved an energy of adsorption by up to 0.008 eV (0.5%), a wider cell (where the site was the same) by 0.005 eV (0.3%), and more held layers by 0.05 eV (3.1%), where the percentages are of those energies' mean size.", "method": "Plane-wave PAW DFT. rev-vdW-DF2 made the structures and vibrations, from starts that learned potentials proposed, and r²SCAN+rVV10, optB88-vdW and RPBE are single points on those structures. optB88-vdW is close kin to rev-vdW-DF2, so their agreement shows little, and RPBE has no dispersion, so it binds large fragments too weakly. A star marks what is adsorbed. Each fragment is alone in its cell on a clean face, where a film that grows is crowded and rough. Energies are electronic, with no zero-point energy unless they say so. The slab is Mo48Si24, with its lowest 32 atoms held, in a cell of 1.35 nm² by 25 Å, with a dipole correction. Its k-mesh is 2×2 shifted for structures and 3×3 shifted for energies, which are extrapolated from a Gaussian smearing of 0.2 eV. Each energy had a search for lower electronic states. rev-vdW-DF2's also tested for a magnet, and the other methods have spin only where it found one. Free molecules and solids were relaxed in rev-vdW-DF2 too, in cells and meshes of their own, and each method has one cutoff for them and the slab. Atoms count as bonded within 1.22 times the sum of their covalent radii plus 0.1 Å, and hollows of different stacking aren't told apart. Wavenumbers are with the slab held still, so by the reduced mass the stretch of a bond to one of its atoms is too low, by up to about half where that atom is much the lighter.", "search": "The learned potential PET-MAD relaxed 112 starts, which were made by docking it at random sites. It then tried 96 changes to the lowest. Another learned potential relaxed 144 more starts. DFT relaxed 5 of the proposed structures.", "known_errors": ["Against 9 binding energies of H, O and small molecules on Ru, Rh and Ir, derived from measurements, the mean absolute error was 0.33 eV (29% of the mean size) in rev-vdW-DF2, 0.49 (43%) in r²SCAN+rVV10, 0.33 (29%) in optB88-vdW and 0.29 (25%) in RPBE. In rev-vdW-DF2, all of them were too strong. RPBE's error is mostly that of NH₃ and two alkanes, which it binds too weakly or not at all. In rev-vdW-DF2, 7 differences between them of over 0.2 eV (0.61 on average) were 25% off, and 100% had the right sign. So rev-vdW-DF2 missed our pass mark (0.2 eV and 25%, with differences under 50% off and 85% right in sign). Trends between faces are barely tested. No measured case had a halogen, a precursor or a large ligand, or was on Mo or a compound.", "In all 26 whole reactions that were checked against tabulated enthalpies (of metal halides, carbonyls and RuO₄), all four methods put the way from the gaseous precursor to the film too far uphill, by a mean 1.6 to 1.9 eV a molecule (47% to 57% of the mean size). Their spread doesn't show this error, and how it's shared among the steps is unknown.", "A random 75 early fragments were searched again, about three times as hard and from another seed. In rev-vdW-DF2 that found a state over 0.1 eV lower (3% of a mean formation energy) in 6 of them, by at most 0.8 eV. The larger ones among them had had about 50 to 65 starts on PET-MAD, where later ones have 112."], "first_starts_that_became_something_else_on_PET-MAD": {"MoOI3* + I*": 60, "MoOI2* + 2 I*": 19, "MoI3* + I* + O*": 3, "MoOI* + 3 I*": 1}, "adsorption_energy_eV": {"reaction": "MoOI4(g) → MoOI4*", "rev-vdW-DF2": -4.28, "r²SCAN+rVV10": -4.62, "optB88-vdW": -4.24, "RPBE": -2.2, "range": "2.42 eV, 63% of their mean size (0.38 eV without RPBE)", "signs": "agree"}, "formation_energy_eV": {"reaction": "Mo(solid) + 4 HI(g) + H2O(g) → MoOI4* + 3 H2(g)", "rev-vdW-DF2": -5.26, "r²SCAN+rVV10": -5.52, "optB88-vdW": -5.58, "RPBE": -3.1, "range": "2.48 eV, 51% of their mean size (0.32 eV without RPBE)", "signs": "agree"}, "desorption": {"about": "Whole, by detailed balance with an ideal gas, assuming that every collision sticks with no barrier, on 15 sites a nm². It may react sooner. The adsorbate's atoms vibrate harmonically on a rigid slab, with imaginary modes and those under 50 cm⁻¹ raised to that, which understates the entropy of what is loosely bound.", "°C": [200, 300, 400], "rev-vdW-DF2_zero_point_change_on_adsorbing_eV": 0.02, "free_energy_of_adsorption_at_10_Pa_eV": {"rev-vdW-DF2": [-2.77, -2.47, -2.17], "r²SCAN+rVV10": [-3.11, -2.81, -2.51], "optB88-vdW": [-2.73, -2.43, -2.13], "RPBE": [-0.69, -0.39, -0.09]}, "log10_rate_constant_per_s": {"rev-vdW-DF2": [-26.0, -18.3, -12.8], "r²SCAN+rVV10": [-29.6, -21.2, -15.4], "optB88-vdW": [-25.6, -17.9, -12.5], "RPBE": [-3.9, 0.0, 2.7], "range": [25.7, 21.2, 18.1], "range_without_RPBE": [4.0, 3.3, 2.9]}}, "in_rev-vdW-DF2": {"bonded": "Mo to 2 Mo and 1 Si; I to 1 Mo; I to 1 Si; I to 1 Mo and 1 Si; O to 1 Mo and 1 Si", "bonds_to_the_slab_Å": {"Mo1–Si(s)": [2.56], "Mo1–Mo(s)": [2.56, 3.28], "I3–Mo(s)": [2.91], "I4–Si(s)": [2.59], "I5–Mo(s)": [2.8], "I5–Si(s)": [3.1], "O6–Si(s)": [1.7], "O6–Mo(s)": [2.13]}, "own_bonds_Å": {"Mo1–I2": 2.83, "Mo1–I3": 2.78, "Mo1–I4": 2.92, "Mo1–I5": 2.83, "Mo1–O6": 2.13}, "bader_charge_e": -1.69, "bader_charges_e": {"Mo1": 0.95, "I2": -0.39, "I3": -0.33, "I4": -0.32, "I5": -0.25, "O6": -1.35}, "work_function_eV": {"clean": 4.7, "with_it": 5.33}, "d_band_centre_of_the_bonded_atoms_when_clean_eV": -0.28, "moment_of_the_cell_μB": 0.3, "largest_move_of_a_slab_atom_Å": 0.19, "wavenumbers_cm-1": "27 33 36 43 65 74 81 82 100 104 120 125 165 183 189 282 399 560", "poses_and_their_eV_above_it_on_the_structures_mesh": [["Mo to 2 Mo and 1 Si; I to 1 Mo; I to 1 Si; I to 1 Mo and 1 Si; O to 1 Mo and 1 Si", 0.0], ["Mo to 2 Mo and 1 Si; I to 1 Mo (×2); I to 1 Si; O to 1 Mo", 0.08], ["Mo to 2 Mo and 2 Si; I to 1 Mo and 1 Si (×3); O to 1 Si", 0.15], ["Mo to 2 Mo and 1 Si; I to 2 Mo and 1 Si; I to 1 Mo and 1 Si; O to 1 Mo and 1 Si", 0.16], ["Mo to 2 Mo and 2 Si; I to 1 Mo and 1 Si (×2); I to 1 Mo; O to 1 Mo and 1 Si", 0.41]], "structure_Å": "Mo1 0.00 0.00 1.79; I2 0.94 0.11 4.45; I3 -2.71 -0.18 2.38; I4 -0.34 2.79 2.58; I5 1.08 -2.57 2.22; O6 1.99 0.36 1.12; Mo(s) -2.37 0.38 -0.45; Mo(s) 0.73 0.62 -0.59; Si(s) -0.84 -1.60 -0.02; Si(s) -0.88 2.59 0.06; Mo(s) 1.53 -2.58 -0.55; Si(s) 3.17 -0.26 0.06"}, "run_times": ["a search for a fragment's poses with the learned potential PET-MAD (78 atoms): 837 s on 16 vCPUs (Intel Xeon).", "relaxations with a learned potential, and not DFT (78 atoms): 32 s on one shared H100.", "rev-vdW-DF2 relaxation of a slab, 6 runs (72 to 78 atoms): 31 to 525 s each on 16 vCPUs (AMD EPYC, Intel Xeon).", "rev-vdW-DF2 single point on a slab, with a search for lower electronic states, 4 runs (72 to 78 atoms): 15 to 425 s each on 16 vCPUs (AMD EPYC).", "r²SCAN+rVV10 single point on a slab, with a search for lower electronic states, 2 runs (72 to 78 atoms): 108 to 359 s each on 16 vCPUs (AMD EPYC).", "optB88-vdW single point on a slab, with a search for lower electronic states, 2 runs (72 to 78 atoms): 43 to 402 s each on 16 vCPUs (AMD EPYC).", "RPBE single point on a slab, with a search for lower electronic states, 2 runs (72 to 78 atoms): 35 to 1,296 s each on 16 vCPUs (AMD EPYC, Intel Xeon).", "rev-vdW-DF2 force constants of an adsorbate by finite differences in the DFT code (78 atoms): 1,883 s on 16 vCPUs (Intel Xeon)."]}